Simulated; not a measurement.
{"formula": "LaPdSb", "space_group": "P6_3/mmc", "property": "plasma frequency and Fermi velocity", "method": {"name": "r²SCAN+rVV10", "program": "The DFT code and BoltzTraP2 26.3.1", "known_error": "In our tests on 28 metals, its plasma frequencies missed the measured ones by 13% in the median and were mostly too high, most of all in the magnets Fe and FeSn, at 1.7 and 2.6 times the measured."}, "notes": ["BoltzTraP2 interpolated the bands from 264 irreducible k-points. The sums over the Fermi surface are at 300 K, without spin–orbit coupling. The plasma frequency is Drude's, unscreened. All electrons are taken to have one mean free path λ, which isn't calculated. Correlations that make electrons heavier are left out."], "caution": "Some of these results are doubtful; see the notes after them.", "values": {"plasma_frequency_eV": 1.1, "rms_fermi_velocity_1e5_m_per_s": 2.5, "resistivity_times_mean_free_path_1e-16_ohm_m2": 157, "lowest_plasma_frequency_eV": 0.61, "highest_plasma_frequency_eV": 1.28, "resistivity_times_mean_free_path_along_best_axis_1e-16_ohm_m2": 120, "resistivity_times_mean_free_path_along_worst_axis_1e-16_ohm_m2": 400}, "structure": {"cell": {"a": 4.612, "c": 8.206}, "sites": [["La", "2a", 0, 0, 0], ["Pd", "2c", "1/3", "2/3", 0.25], ["Sb", "2d", "1/3", "2/3", 0.75]], "relaxed_in": "r²SCAN+rVV10", "starting_structure": "a calculated one from the Materials Project"}, "ground_state": {"method": "r²SCAN+rVV10", "program": "dft", "energy_above_hull_meV_per_atom": 0, "magnetic_order": "none"}, "notes_on_the_results": {"notes": ["The plasma frequency is 1.28 eV in the ab plane and 0.61 along c, with a root mean square of 1.10.", "The resistivity times λ is 120 × 10⁻¹⁶ Ω m² in the ab plane and 400 along c, with a harmonic mean of 157.", "In this method it has few carriers, whose number rests on a slight overlap of the bands, so these figures are only rough."]}, "run_times": {"this_property": ["r²SCAN+rVV10 single point with band energies, 2 runs (6 atoms, 405 k-points): 10 s (bands at 120 k-points) and 16 s (bands at 56 k-points) on 4 vCPUs.", "r²SCAN+rVV10 single point with band energies, 3 runs (6 atoms, 405 k-points): from 14 s to 15 s (both of those: bands at 320 k-points) on 16 vCPUs (AMD EPYC), summing to 43 s.", "BoltzTraP2, band interpolation and Boltzmann transport, 3 runs (6 atoms, 6 bands): from 4 s (56 irreducible k-points) to 4 s (264 irreducible k-points) on 4 vCPUs (Intel Xeon), summing to 12 s.", "Together these used 14 vCPU-minutes."]}}